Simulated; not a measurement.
{"formula": "SiAsS", "space_group": "P-1", "property": "Bader charges", "method": {"name": "r²SCAN+rVV10, with Bader's analysis of the density", "program": "our DFT code", "known_error": "In our tests on over 100 crystals, our DFT code's and VASP's mean charges of an element differed by 0.01 e in the median, and by about 0.3 e at most, in perchlorates, where our DFT code's match a calculation with all the electrons."}, "notes": ["A Bader charge is not an oxidation state: in a salt it's usually smaller, and in an alloy it also counts how the atoms share the space.", "Our own script averages the atoms' charges, and gives any maximum of the density on a bond between two like atoms of a non-metal or metalloid to those atoms.", "The remaining notes are on the crystal's structure and ground state.", "The gap in r²SCAN+rVV10 is typically 20 to 30% too narrow, by our tests."], "structure": {"cell": {"a": 4.395, "b": 5.847, "c": 6.075, "alpha": 66.33, "beta": 78.28, "gamma": 89.91}, "sites": [["Si", "2i", 0.0006, 0.2602, 0.4987], ["As", "2i", 0.4016, 0.0789, 0.3075], ["S", "2i", 0.1311, 0.3933, 0.7529]], "relaxed_in": "r²SCAN+rVV10", "starting_structure": "a calculated one from the Alexandria database"}, "values": {"mean_charges_e": {"Si": 1.79, "As": -0.43, "S": -1.36}, "mean_basin_volumes_Å3": {"Si": 10.3, "As": 28.4, "S": 31.0}}, "ground_state": {"method": "r²SCAN+rVV10", "program": "our DFT code", "energy_above_hull_meV_per_atom": 67, "magnetic_order": "none"}, "run_times": {"this_property": ["Our DFT code, r²SCAN+rVV10 single point with Bader charges (6 atoms, 300 k-points): 7 s on 16 vCPUs (AMD EPYC)."]}}